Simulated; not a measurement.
{"formula": "Ba3Mg4Si4", "space_group": "Immm", "property": "electric field gradients and quadrupole couplings", "method": {"name": "r²SCAN", "program": "dft", "known_error": "In our tests on 74 crystals, 83 quadrupole couplings of various elements lay typically 10% from the measured ones, and within 25% four times in five, though small ones can be far off."}, "notes": ["The gradients are for atoms at rest. Vzz is the tensor's principal value of largest size. A coupling is the size of eQVzz/h, for the isotope's tabulated quadrupole moment Q (Stone, IAEA, INDC(NDS)-0833, 2021). A site's number counts its element's sites in the structure's order."], "caution": "Some of these results are doubtful; see the notes after them.", "values": {"sites": {"Ba1": {"Vzz_1e21_V_per_m2": 5.57, "asymmetry": 0.4, "isotope": "137Ba", "quadrupole_coupling_size_MHz": 31.8, "highest_NQR_line_MHz": 16.3}, "Ba2": {"Vzz_1e21_V_per_m2": 8.45, "asymmetry": 0.76, "isotope": "137Ba", "quadrupole_coupling_size_MHz": 48.2, "highest_NQR_line_MHz": 26.3}, "Mg": {"Vzz_1e21_V_per_m2": 0.61, "asymmetry": 0.54, "Vzz_axis": "along a", "isotope": "25Mg", "quadrupole_coupling_size_MHz": 2.92, "highest_NQR_line_MHz": 0.833}, "Si1": {"Vzz_1e21_V_per_m2": -4.02, "asymmetry": 0.75}, "Si2": {"Vzz_1e21_V_per_m2": -2.34, "asymmetry": 0.47}}}, "structure": {"cell": {"a": 4.896, "b": 7.414, "c": 15.754}, "sites": [["Ba", "2a", 0, 0, 0], ["Ba", "4j", 0.5, 0, 0.3786], ["Mg", "8l", 0, 0.2966, 0.3296], ["Si", "4h", 0, 0.1666, 0.5], ["Si", "4i", 0, 0, 0.2172]], "relaxed_in": "r²SCAN", "starting_structure": "a calculated one from the Alexandria database"}, "ground_state": {"method": "r²SCAN", "program": "dft", "energy_above_hull_meV_per_atom": 61, "magnetic_order": "none"}, "notes_on_the_results": {"notes": ["At Ba1, Ba2, Si1 and Si2, a coarser mesh of k-points may change the gradient by up to a quarter, or by 0.04 × 10²¹ V/m² where it is small."]}, "run_times": {"this_property": ["r²SCAN single point with electric field gradients (11 atoms, 648 k-points): 10 s on 16 vCPUs (AMD EPYC).", "r²SCAN single point with electric field gradients (11 atoms, 320 k-points): 20 s on 4 vCPUs (AMD EPYC).", "Together these used 4.0 vCPU-minutes."]}}